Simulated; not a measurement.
{"material": "amorphous Al₂SiO₅", "defect": "interstitial O", "method": "These results are calculated by density functional theory, in the hybrid HSE06 unless a key names another functional. The film is modelled by 6 periodic cells, with no surface, which were chosen from 8 for a low energy, a wide gap and few dangling bonds. First the learned potential PET-MAD-S 1.6 quenched them from the melt at about 70 K/ps, with springs to keep hot anions from pairing. r²SCAN then aged each by keeping whichever of over 100 local disturbances lowered it, and r²SCAN+rVV10 relaxed it to zero stress. Plain r²SCAN then relaxed its atoms once more. Each site is a random hollow of a cell. The film only relaxes about the defect, and isn't melted or annealed with it. The search can move the defect by a bond or more, and to another place at each charge. Our plane-wave PAW DFT code relaxed each charge at fixed volume and spin, first in r²SCAN (500 eV) from distorted starts and from the neighbouring charges' structures, and then in HSE06 (450 eV) from the best of those, at the k-point (¼, ¼, ¼), with Γ too for the band edges. Spin–orbit coupling and zero-point motion are left out. Charged cells have Kumagai and Oba's correction, and vertical levels that of Gake et al., both in our own code, with the film's dielectric constants from perturbation theory in r²SCAN, at Γ in one to three of its cells. A carrier that is trapped away from the defect gets a point charge of its own, even in a neutral cell. Where such a neutral has one pair and no spin, the defect's point charge is shifted by the dipole of the ions' moves. With a distant carrier the correction is rough, and can be off by more than the error stated below.", "known_error": "In our tests, mostly on vacancies, H and main-group guests in oxides and nitrides, a site's thermodynamic level in HSE06 moved by 0.05 eV in VASP at the same structures (root mean square), by 0.2 in a cell four times as large, and by 0.2 with 60% more starts, which moved a mean of six sites by 0.1. Most hardly moved, and a few by 1 eV or more. Those starts moved HSE06's vertical levels by 0.4 eV, and formation energies in both HSE06 and r²SCAN by 0.2, apart from two sites in Si₃N₄. Where we compared them, HSE06's gaps of such cells lay from about 1.5 eV under measured ones (SiO₂ and AlN) to about 1 over (Nb₂O₅), so whether a level near an edge is in a real film's gap isn't settled.", "check_against_measurements": "In HSE06, eleven vertical levels in amorphous oxides were 0.9 eV from measured absorption, photoemission and detrapping energies (root mean square), which misses our bar of 0.6, though an absorption also has the attraction that these leave out. The error in a change was 1.2 eV, against 2.1 for predicting none. HSE06's thermodynamic levels in two silicate glasses failed against redox potentials in melts: under 80% of pairs were in order, and changes were worse than predicting none. A melt compensates each charge and these cells don't, and the errors follow the defect's charge, by about 1 eV for each unit.", "warnings": ["Some of these results are doubtful; see the notes after them."], "definitions": "A level is the Fermi level at which two relaxed charges are equal in energy, whatever barrier lies between them. A vertical level keeps the atoms of its first charge, and has no attraction between electron and hole. Each method's edges are its own highest filled and lowest empty levels of the same cell with nothing added. They can be tail states, and they and the film's own traps can lie on the miscoordinated atoms that a fast quench leaves. U is the level at which a charge gains an electron less that at which it loses one. It is given only at sites where every carrier is on or beside the defect, so its mean needn't be the difference of the mean levels. A carrier counts as spread if under about half of it lies in a sphere of 15 atoms' volume. So small a cell can't hold a shallow, hydrogen-like state. A state with no unpaired electron is spin-restricted. Some vertical levels' final states were also tried with two unpaired electrons, of parallel or opposed spins, and the lowest that is on or beside the defect counts. Each method has its own state of each charge, which is the lowest that it found before any correction, except that one with a spread carrier has to be 0.7 eV lower to count, and one with a carrier trapped elsewhere 0.5 eV. Charges that weren't tried can be lower, as the film itself can trap further carriers. A bond is any contact within 0.45 Å of the covalent radii's sum that no third atom bridges at over 80°. But two cations, or two anions, that have two N or O neighbours in common count as bonded only if they share a filled orbital near the gap. Formation energies have the Fermi level at the method's own valence edge, and exchange atoms with O₂ molecules. They leave out what the glass itself gained, where undoing the defect shows a gain.", "charges_tried": ["+1", "0", "−1", "−2"], "sites": 6, "levels": [{"charges": "+1/0", "above_valence_edge_in_hse06_ev": {"mean": 1.08, "standard_deviation": 0.58, "sites": 6}, "below_conduction_edge_in_hse06_ev": {"mean": 4.65, "standard_deviation": 0.52, "sites": 6}, "above_valence_edge_by_site_in_hse06_ev": [0.35, 1.41, 1.66, 1.37, 1.37, 0.34], "above_valence_edge_in_r2scan_ev": {"mean": 0.16, "standard_deviation": 0.55, "sites": 6}}, {"charges": "0/−1", "above_valence_edge_in_hse06_ev": {"mean": 2.44, "standard_deviation": 0.29, "sites": 6}, "below_conduction_edge_in_hse06_ev": {"mean": 3.3, "standard_deviation": 0.21, "sites": 6}, "above_valence_edge_by_site_in_hse06_ev": [2.73, 2.37, 2.74, 2.39, 2.47, 1.94], "above_valence_edge_in_r2scan_ev": {"mean": 1.39, "standard_deviation": 0.3, "sites": 6}}, {"charges": "−1/−2", "above_valence_edge_in_hse06_ev": {"mean": 1.97, "standard_deviation": 0.51, "sites": 6}, "below_conduction_edge_in_hse06_ev": {"mean": 3.77, "standard_deviation": 0.57, "sites": 6}, "above_valence_edge_by_site_in_hse06_ev": [2.29, 1.3, 1.37, 2.5, 2.23, 2.14], "above_valence_edge_in_r2scan_ev": {"mean": 1.21, "standard_deviation": 0.51, "sites": 6}}, {"charges": "0/−2", "above_valence_edge_in_hse06_ev": {"mean": 2.21, "standard_deviation": 0.27, "sites": 6}, "below_conduction_edge_in_hse06_ev": {"mean": 3.53, "standard_deviation": 0.28, "sites": 6}, "above_valence_edge_by_site_in_hse06_ev": [2.51, 1.83, 2.05, 2.45, 2.35, 2.04], "above_valence_edge_in_r2scan_ev": {"mean": 1.3, "standard_deviation": 0.26, "sites": 6}}], "vertical_levels": [{"from_charge": "+1", "to_charge": "0", "above_valence_edge_in_hse06_ev": {"mean": 3.88, "standard_deviation": 0.78, "sites": 6}, "below_conduction_edge_in_hse06_ev": {"mean": 1.86, "standard_deviation": 0.74, "sites": 6}, "above_valence_edge_by_site_in_hse06_ev": [3.73, 4.83, 3.64, 4.76, 3.47, 2.82]}, {"from_charge": "0", "to_charge": "+1", "above_valence_edge_in_hse06_ev": {"mean": -0.35, "standard_deviation": 0.23, "sites": 2}, "below_conduction_edge_in_hse06_ev": {"mean": 6.14, "standard_deviation": 0.08, "sites": 2}, "above_valence_edge_by_site_in_hse06_ev": [null, null, -0.19, null, -0.51, null], "notes_on_hse06": ["At 4 of the 6 sites there is no value, as a carrier lay away from the defect, the orbital nearest the gap wasn't the defect's, the changed state wasn't found on it, or a calculation failed. Any mean leaves such sites out.", "At 2 of the 6 sites it lies within the valence band."]}, {"from_charge": "0", "to_charge": "−1", "above_valence_edge_in_hse06_ev": {"mean": 6.22, "sites": 1}, "below_conduction_edge_in_hse06_ev": {"mean": -0.65, "sites": 1}, "above_valence_edge_by_site_in_hse06_ev": [null, null, null, null, null, 6.22], "notes_on_hse06": ["At 5 of the 6 sites there is no value, as a carrier lay away from the defect, the orbital nearest the gap wasn't the defect's, the changed state wasn't found on it, or a calculation failed. Any mean leaves such sites out.", "At 1 of the 6 sites it lies within the conduction band."]}, {"from_charge": "−1", "to_charge": "0", "above_valence_edge_in_hse06_ev": {"mean": -0.07, "sites": 1}, "below_conduction_edge_in_hse06_ev": {"mean": 5.75, "sites": 1}, "above_valence_edge_by_site_in_hse06_ev": [null, null, null, null, -0.07, null], "notes_on_hse06": ["At 5 of the 6 sites there is no value, as a carrier lay away from the defect, the orbital nearest the gap wasn't the defect's, the changed state wasn't found on it, or a calculation failed. Any mean leaves such sites out.", "At 1 of the 6 sites it lies within the valence band."]}, {"from_charge": "−1", "to_charge": "−2", "above_valence_edge_in_hse06_ev": {"mean": 4.67, "standard_deviation": 0.6, "sites": 6}, "below_conduction_edge_in_hse06_ev": {"mean": 1.06, "standard_deviation": 0.69, "sites": 6}, "above_valence_edge_by_site_in_hse06_ev": [5.05, 4.13, 3.79, 4.72, 5.03, 5.33]}, {"from_charge": "−2", "to_charge": "−1", "above_valence_edge_in_hse06_ev": {"mean": 0.66, "standard_deviation": 0.14, "sites": 3}, "below_conduction_edge_in_hse06_ev": {"mean": 5.07, "standard_deviation": 0.12, "sites": 3}, "above_valence_edge_by_site_in_hse06_ev": [0.62, null, null, 0.82, 0.55, null], "notes_on_hse06": ["At 3 of the 6 sites there is no value, as a carrier lay away from the defect, the orbital nearest the gap wasn't the defect's, the changed state wasn't found on it, or a calculation failed. Any mean leaves such sites out."]}], "u_by_charge_in_hse06_ev": {"0": {"mean": 1.36, "standard_deviation": 0.55, "sites": 6}, "−1": {"mean": -0.47, "standard_deviation": 0.63, "sites": 6}}, "states_in_hse06": [{"charge": "+1", "sites_by_where_its_carriers_lie": {"on or beside the defect": 6}, "sites_where_it_is_the_lowest_of_the_charges_tried_somewhere_in_the_gap": 6, "sites_by_unpaired_electrons": {"1": 6}, "sites_by_element_with_most_spin": {"O": 6}, "sites_with_a_new_bond_between_anions": {"O–O": 6}, "formation_energy_in_hse06_ev": {"mean": 0.02, "standard_deviation": 0.73, "sites": 6}, "formation_energy_in_r2scan_ev": {"mean": 0.79, "standard_deviation": 0.67, "sites": 6}}, {"charge": "0", "sites_by_where_its_carriers_lie": {"on or beside the defect": 6}, "sites_where_it_is_the_lowest_of_the_charges_tried_somewhere_in_the_gap": 6, "sites_by_unpaired_electrons": {"0": 6}, "sites_with_a_new_bond_between_anions": {"O–O": 6}, "formation_energy_in_hse06_ev": {"mean": 1.11, "standard_deviation": 0.29, "sites": 6}, "formation_energy_in_r2scan_ev": {"mean": 0.95, "standard_deviation": 0.27, "sites": 6}}, {"charge": "−1", "sites_by_where_its_carriers_lie": {"on or beside the defect": 6}, "sites_where_it_is_the_lowest_of_the_charges_tried_somewhere_in_the_gap": 2, "sites_by_unpaired_electrons": {"1": 6}, "sites_by_element_with_most_spin": {"O": 6}, "formation_energy_in_hse06_ev": {"mean": 3.55, "standard_deviation": 0.47, "sites": 6}, "formation_energy_in_r2scan_ev": {"mean": 2.34, "standard_deviation": 0.48, "sites": 6}}, {"charge": "−2", "sites_where_it_is_the_lowest_of_the_charges_tried_somewhere_in_the_gap": 6, "sites_by_unpaired_electrons": {"0": 6}, "formation_energy_in_hse06_ev": {"mean": 5.52, "standard_deviation": 0.58, "sites": 6}, "formation_energy_in_r2scan_ev": {"mean": 3.55, "standard_deviation": 0.58, "sites": 6}}], "film": {"cells": 6, "atoms_in_a_cell": {"Al": 28, "O": 70, "Si": 14}, "atoms_of_all_its_cells_by_number_of_bonds_in_r2scan": {"Al": {"4": 94, "5": 68, "6": 6}, "O": {"2": 172, "3": 244, "4": 4}, "Si": {"4": 80, "5": 4}}, "density_in_r2scan_rvv10_g_per_cm3": 2.79, "static_dielectric_constant_in_r2scan": 6.5, "electronic_dielectric_constant_in_r2scan": 2.54, "gap_in_hse06_ev": 5.74, "gap_in_r2scan_ev": 4.6, "cells_found_to_trap_one_hole_stably_with_nothing_added_in_hse06": "6 of 6", "level_of_that_hole_above_valence_edge_in_hse06_ev": {"mean": 0.53, "standard_deviation": 0.25, "sites": 6}, "cells_found_to_trap_one_electron_stably_with_nothing_added_in_hse06": "3 of 6"}, "notes_on_the_results": {"warnings": ["HSE06 often shares a hole between two O in silica, as at five of our six sites of Al there, where spin resonance finds it on one."]}, "run_times": ["a batch of r²SCAN relaxations in our DFT code, 162 runs (112 to 113 atoms): 14 to 1,146 s each on 16 vCPUs (AMD EPYC, Intel Xeon).", "a batch of r²SCAN single points in our DFT code, 6 runs (112 atoms): 9 to 12 s each on 16 vCPUs (AMD EPYC).", "a batch of HSE06 relaxations in our DFT code, 51 runs (2 to 113 atoms): 22 to 1,153 s each on 16 vCPUs (AMD EPYC, Intel Xeon).", "a batch of HSE06 single points in our DFT code, 12 runs (112 to 113 atoms): 20 to 3,789 s each on 16 vCPUs (AMD EPYC).", "a further HSE06 single point in our DFT code, 2 runs (113 atoms): 985 to 1,133 s each on 8 vCPUs (Intel Xeon)."]}